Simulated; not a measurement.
{"formula": "C8H12BGaIN4S2", "space_group": "C2/m", "property": "refractive index and optical absorption", "method": {"name": "r²SCAN+rVV10 by independent particles, moved to HSE06's gap, without excitons, local fields, phonons or spin–orbit coupling", "program": "dft", "known_error": "In our tests on three crystals of molecules or rare-gas atoms the refractive index was 6 to 9% too high, partly because their relaxed cells are denser than the measured ones."}, "notes": ["Local fields, which are strong in a molecule or a molecular ion, would lower the index most along its bonds, and can halve the birefringence. If p, d or f levels of I form a band edge, spin–orbit coupling mixes them, which can brighten a weak or forbidden transition, though not one that parity forbids, and can shrink the spread between polarisations.", "The onsets rest on HSE06's gap, which is too narrow in such crystals, and leave out excitons, which lower a real edge and so take back much of that error, or reverse it. In our two tests, that gap lay 0.3 and 0.4 eV above the measured edge of absorption.", "Coordinates of k are in the reciprocal axes of the conventional cell.", "The remaining notes are on the crystal's structure and ground state.", "In a crystal of molecules, the gap in r²SCAN+rVV10 was typically 35 to 45% narrower than by G₀W₀ in our tests."], "values": {"refractive_index_at_long_wavelengths": 1.9, "electronic_permittivity": 3.6, "refractive_index_at_589_nm": 1.96, "refractive_index_at_589_nm_by_polarisation": {"at 45° from a": 1.84, "along b": 1.9, "at 13° from c": 2.14}, "birefringence_at_long_wavelengths": 0.268, "birefringence_at_589_nm": 0.299, "abbe_number": 18, "onset_of_direct_absorption_at_1_per_μm_eV": 3.52, "onset_above_band_gap_eV": 0.13, "onset_of_direct_absorption_at_10_per_μm_eV": 3.7, "direct_absorption_at_589_nm_per_μm": 0, "efficiency_of_an_ideal_solar_cell_0.5_μm_thick_by_direct_absorption_percent": 1.1}, "structure": {"cell": {"a": 12.106, "b": 11.786, "c": 11.048, "beta": 121.26}, "sites": [["Ga", "4i", 0.115, 0, 0.0488], ["B", "4i", 0.278, 0, 0.4619], ["C", "8j", 0.0148, 0.3372, 0.1671], ["C", "8j", 0.0543, 0.2418, 0.388], ["C", "8j", 0.1248, 0.1511, 0.4658], ["C", "8j", 0.1579, 0.1701, 0.2887], ["N", "8j", 0.0757, 0.2526, 0.2785], ["N", "8j", 0.1891, 0.1071, 0.404], ["H", "4i", 0.3263, 0, 0.5892], ["H", "4i", 0.3549, 0, 0.424], ["H", "8j", -0.0093, 0.2997, 0.3979], ["H", "8j", -0.032, 0.3988, 0.1991], ["H", "8j", 0.0876, 0.379, 0.1528], ["H", "8j", 0.0574, 0.2969, 0.9316], ["H", "8j", 0.1354, 0.1147, 0.5608], ["S", "8j", 0.2191, 0.1613, 0.1783], ["I", "4i", 0.1888, 0, 0.8652]], "relaxed_in": "r²SCAN+rVV10", "starting_structure": "a measured one from the Crystallography Open Database"}, "ground_state": {"method": "r²SCAN+rVV10", "program": "dft", "energy_above_hull_meV_per_atom": 263, "magnetic_order": "none"}, "notes_on_the_results": {"notes": ["Every transition is moved up by 0.64 eV, which makes the least direct gap 3.51 eV, as in HSE06. The band gap in HSE06 is 3.39 eV, and without phonons nothing is absorbed between the two.", "The transition across r²SCAN+rVV10's least direct gap, at the zone-boundary point k = (0, 1, 0), is weak: its Kane energy 2|p|²/m is 0.50 eV, as a mean over polarisations. The first transition at that point whose mean Kane energy is 1 eV or more lies 1.44 eV higher.", "Some polarisation reaches 1 per μm at 3.51 eV, and at 3.74 eV all of them do, a spread of 0.22 eV. The first polarisation lies at 60° from a and the last at 18° from a, 77° apart.", "Up to 11 eV, the mean ε₂, smoothed by 0.1 eV, has peaks of 1.0 at 3.7 eV, 4.8 at 5.2 eV and 3.7 at 7.1 eV."]}, "run_times": {"this_property": ["HSE06 single point with band energies (58 atoms, 18 k-points, bands at 4 k-points): 61 s on 32 vCPUs (Intel Xeon).", "r²SCAN+rVV10 single point with independent-particle optics (58 atoms, 32 k-points, 263 bands, k·p interpolation between the k-points): 1.8 min on 16 vCPUs (Intel Xeon).", "r²SCAN+rVV10 single point with independent-particle optics (58 atoms, 32 k-points, 1 k-point for the optics, 85 empty bands): 74 s on 16 vCPUs (Intel Xeon).", "Together these used 80 vCPU-minutes."]}}